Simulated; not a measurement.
{"formula": "Pd5BiSb", "space_group": "P4/mmm", "property": "Mössbauer parameters", "of": {"nucleus": "121Sb"}, "method": {"name": "r²SCAN", "program": "dft", "known_error": "In our tests its isomer shifts missed 16 measured ones by 0.5 mm/s on average, and its quadrupole couplings missed 83 measured ones of various elements, three of them Sb's, by 10% in the median."}, "notes": ["The parameters are for atoms at rest. Velocities are for the γ ray of 37.13 keV. The coupling is eQVzz, for the ground level's tabulated quadrupole moment Q of −543 mb (Stone, IAEA, INDC(NDS)-0833, 2021).", "The isomer shift is against InSb, from the density at the nucleus by a straight line that is fitted to the measured shifts of 16 sites. In our tests that line put InSb itself at +0.47 mm/s, and not at zero. How well it ranks similar crystals hasn't been tested.", "Spin–orbit coupling is left out, which can move the gradients at and beside Bi and Sb. In our tests it moved some heavy elements' by next to nothing, and Bi's in Bi₂Se₃ by over half."], "values": {"sites": {"Sb": {"isomer_shift_mm_per_s": 1.98, "quadrupole_coupling_mm_per_s": -0.79, "Vzz_1e21_V_per_m2": 1.81, "asymmetry": 0, "Vzz_axis": "along c"}}}, "structure": {"cell": {"a": 4.16, "c": 7.331}, "sites": [["Pd", "1a", 0, 0, 0], ["Pd", "4i", 0, 0.5, 0.2789], ["Bi", "1c", 0.5, 0.5, 0], ["Sb", "1b", 0, 0, 0.5]], "relaxed_in": "r²SCAN", "starting_structure": "a calculated one from the Alexandria database"}, "ground_state": {"method": "r²SCAN", "program": "dft", "energy_above_hull_meV_per_atom": 46, "magnetic_order": "none"}, "notes_on_the_results": {"notes": ["By Löwdin's projections, Sb's valence shell holds 1.52 s and 3.35 p electrons, of which the p orbital along the axis of Vzz holds 1.12 electrons, and the two across it 1.12 each on average. These counts move charge from anions to cations, so they compare only between sites with like neighbours, and to about 0.03 electron. In our tests an imbalance of under 0.2 electron followed the gradient poorly. In a few test crystals an s electron was worth about −19 mm/s of shift, and a p electron +1."]}, "run_times": {"this_property": ["r²SCAN single point with electric field gradients (7 atoms, 3,150 k-points): 17 s on 16 vCPUs (AMD EPYC).", "r²SCAN single point with electric field gradients (7 atoms, 1,452 k-points): 19 s on 4 vCPUs (AMD EPYC).", "r²SCAN single point (7 atoms, 720 k-points): 21 s on 4 vCPUs (AMD EPYC).", "Together these used 7.2 vCPU-minutes."]}}